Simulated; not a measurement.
{"formula": "Al10Si2O19", "space_group": "Pm", "property": "Seebeck coefficient against doping and temperature", "of": {"carriers": "electrons"}, "method": {"name": "Boltzmann equation at a constant relaxation time, on HSE06's bands with spin–orbit coupling, as our own script fitted them to its levels and r²SCAN's", "program": "The DFT code and BoltzTraP2 26.3.1", "known_error": "In our only tests with gaps over 1 eV in r²SCAN, on three oxides and TiCoSb, whose gaps reach 2.2 eV, it fell short of all 14 measured coefficients, typically by a third. Our checks add no k-points between the lines that a note describes, so a value can occasionally be off by several times what they show, above all where many bands cross near an edge, as in a supercell."}, "notes": ["Each mass is that of one parabolic band with as many electrons and the same conductivity or Seebeck coefficient.", "The values without an axis are for grains of all orientations side by side. In so low a symmetry the axes are the conductivity's principal ones, which are found anew at each doping and temperature.", "While one sign of carrier conducts, the coefficient depends on how the relaxation time changes with energy, and not on its length. The second set of values has scattering in proportion to the density of states, which in doped crystals missed measurements by more, nearly always falling short, and sometimes had the wrong sign.", "The highest power factor is sought among the dopings of 10¹⁷ to 10²¹ per cm³ that give the coefficient the carriers' own sign, and leave the Fermi level within 0.5 eV of the gap.", "Doping only moves the Fermi level in the static crystal's bands, which is crude at 10²¹ per cm³. Phonon drag and polarons are left out, and whether the crystal can be so doped or so heated isn't calculated.", "The remaining notes are on the crystal's structure and ground state.", "The gap in r²SCAN is typically 20 to 30% too narrow, by our tests."], "caution": "Some of these results are doubtful; see the notes after them.", "structure": {"cell": {"a": 7.446, "b": 2.896, "c": 16.071, "beta": 90.77}, "sites": [["Al", "1a", 0, 0, 0], ["Al", "1a", 0.0021, 0, 0.4744], ["Al", "1a", 0.0975, 0, 0.2963], ["Al", "1a", 0.1961, 0, 0.7312], ["Al", "1a", 0.5888, 0, 0.0204], ["Al", "1a", 0.6997, 0, 0.3159], ["Al", "1b", 0.3169, 0.5, 0.8974], ["Al", "1b", 0.3697, 0.5, 0.4115], ["Al", "1b", 0.8456, 0.5, 0.1585], ["Al", "1b", 0.8623, 0.5, 0.6374], ["Si", "1a", 0.4932, 0, 0.5828], ["Si", "1a", 0.693, 0, 0.8464], ["O", "1a", 0.1811, 0, 0.9324], ["O", "1a", 0.2323, 0, 0.4566], ["O", "1a", 0.347, 0, 0.6514], ["O", "1a", 0.4783, 0, 0.858], ["O", "1a", 0.5186, 0, 0.3842], ["O", "1a", 0.6947, 0, 0.6243], ["O", "1a", 0.7127, 0, 0.1102], ["O", "1a", 0.78, 0, 0.9413], ["O", "1a", 0.9135, 0, 0.3719], ["O", "1a", 0.986, 0, 0.6801], ["O", "1a", 0.9796, 0, 0.2033], ["O", "1b", 0.213, 0.5, 0.7909], ["O", "1b", 0.2241, 0.5, 0.3146], ["O", "1b", 0.469, 0.5, 0.9965], ["O", "1b", 0.4888, 0.5, 0.5296], ["O", "1b", 0.6991, 0.5, 0.2562], ["O", "1b", 0.7496, 0.5, 0.8023], ["O", "1b", 0.9376, 0.5, 0.5295], ["O", "1b", 0.9916, 0.5, 0.0575]], "relaxed_in": "r²SCAN", "starting_structure": "a calculated one from the Materials Project"}, "values": {"net_doping_per_cm3": [1e+18, 1e+19, 1e+20, 1e+21], "seebeck_coefficient_microvolt_per_K": {"300 K": [-431, -239, -81, null], "600 K": [-516, -319, -134, null], "900 K": [-560, -362, -170, null]}, "seebeck_coefficient_with_scattering_by_density_of_states_microvolt_per_K": {"300 K": [-378, -190, -66, null], "600 K": [-476, -282, -114, null], "900 K": [-529, -332, -148, null]}, "seebeck_coefficient_by_axis_microvolt_per_K": {"best conducting": {"300 K": [-441, -249, -89, null], "600 K": [-528, -331, -145, null], "900 K": [-573, -376, -183, null]}, "second": {"300 K": [-435, -243, -83, null], "600 K": [-517, -320, -131, null], "900 K": [-554, -355, -159, null]}, "third": {"300 K": [-393, -197, -17, null], "600 K": [-450, -252, -55, null], "900 K": [-483, -284, -85, null]}}, "conductivity_over_relaxation_time_1e18_per_ohm_m_s": {"300 K": [0.045, 0.44, 3.9, null], "600 K": [0.04, 0.4, 3.7, null], "900 K": [0.037, 0.37, 3.5, null]}, "conductivity_over_relaxation_time_by_axis_1e18_per_ohm_m_s": {"best conducting": {"300 K": [0.069, 0.69, 6.8, null], "600 K": [0.068, 0.68, 6.7, null], "900 K": [0.067, 0.67, 6.6, null]}, "second": {"300 K": [0.043, 0.43, 3.9, null], "600 K": [0.04, 0.4, 3.7, null], "900 K": [0.037, 0.36, 3.4, null]}, "third": {"300 K": [0.023, 0.21, 0.96, null], "600 K": [0.014, 0.13, 0.74, null], "900 K": [0.009, 0.086, 0.57, null]}}, "fermi_level_above_the_conduction_band_bottom_eV": {"300 K": [-0.07, 0.0, 0.11, null], "600 K": [-0.19, -0.06, 0.1, null], "900 K": [-0.33, -0.15, 0.07, null]}, "conductivity_mass_in_electron_masses": {"300 K": [0.62, 0.64, 0.72, null], "600 K": [0.7, 0.7, 0.76, null], "900 K": [0.75, 0.76, 0.8, null]}, "seebeck_mass_in_electron_masses": {"300 K": [0.61, 0.62, 0.61, null], "600 K": [0.59, 0.59, 0.56, null], "900 K": [0.56, 0.56, 0.53, null]}, "highest_power_factor_over_relaxation_time_1e10_W_per_m_K2_s": {"300 K": 3.2, "600 K": 6.9, "900 K": 10}, "doping_at_that_power_factor_per_cm3": {"300 K": 4e+19, "600 K": 7e+19, "900 K": 1e+20}, "seebeck_coefficient_at_that_power_factor_microvolt_per_K": {"300 K": -145, "600 K": -160, "900 K": -167}, "gap_of_these_bands_eV": 5.78}, "ground_state": {"method": "r²SCAN", "program": "dft", "energy_above_hull_meV_per_atom": 75, "magnetic_order": "none"}, "notes_on_the_results": {"notes": ["The bands are r²SCAN's, corrected by a fit to HSE06's own levels at 38 k-points. Near the edges the fit misses a point that is left out of it by about 1 meV, on average.", "The bands have a gap of 5.78 eV, against a gap of 4.68 eV in r²SCAN with spin–orbit coupling.", "The sums count the calculated bands' states within 1.2 eV of the band edges, with BoltzTraP2's limit on the Fermi function's argument (fd._FD_XMAX) set to 60. For the second set, our script finds the mean squared velocity at each energy in bins of 0.005 meV, on up to eight randomly shifted k-meshes.", "BoltzTraP2 interpolated the bands from 624 k-points that symmetry leaves distinct, and misses further points near the edges by about 1 meV. The crystal's lattice planes lie up to 16.1 Å apart, so each k-point near a band edge was put on a line of 16 across the zone, at right angles to those planes. As a check, the sums were repeated with lines of half as many, and with a Fourier series that is smoother from one line to the next, each time with other random shifts. That changes the given tables of Seebeck coefficients and conductivities by 1% or less, with a coefficient's size taken as at least 86 μV/K and at most 500.", "A null Seebeck coefficient at one doping is where the Fermi level would lie over 0.5 eV beyond the gap, which wasn't calculated.", "The remaining notes are on the crystal's structure and ground state.", "Learned potentials relaxed some other structures of this formula and put them higher, and DFT didn't calculate them, so one may still be lower."]}, "run_times": {"this_property": ["r²SCAN+SOC single point with band energies, 5 runs (31 atoms, 30 k-points): from 19 s (bands at 4 k-points) to 82 s (bands at 85 k-points) on 16 vCPUs (AMD EPYC), summing to 4.2 min.", "Gaussian-process model of a hybrid's correction to the bands, 3 runs: 2 s each on 4 vCPUs (AMD EPYC), summing to 6 s.", "HSE06+SOC single point with band energies, 3 runs (31 atoms, 18 k-points, light settings): from 1.8 min (bands at 9 k-points) to 2.2 min (bands at 12 k-points) on 32 vCPUs (AMD EPYC), summing to 6.0 min.", "r²SCAN+SOC single point with band energies, 5 runs (31 atoms, 30 k-points): from 2.0 min to 3.6 min (both of those: bands at 93 k-points) on 16 vCPUs (Intel Xeon), summing to 15 min.", "BoltzTraP2, band interpolation and Boltzmann transport, 3 runs (31 atoms, 24 bands): from 24 s (320 irreducible k-points) to 66 s (624 irreducible k-points) on 4 vCPUs (AMD EPYC), summing to 2.2 min.", "Together these used 8.5 vCPU-hours."]}}